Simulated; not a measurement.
{"material": "amorphous SiO₂/largely crystalline HfO₂ with an oxide layer of 50% Ce and 50% Gd", "family": "dipole layers between amorphous silica and largely crystalline hafnia", "design": {"dopant": "Ce", "codopant": "Gd", "share": 50}, "added_cations_1e14_per_cm2": {"Ce": 3.63, "Gd": 3.63}, "method": "Learned potentials made this structure. NEP89 quenched the two films, and PET-MAD relaxed them, and then, with every mass set to 25 u, melted the middle of the stack at 5000 K, held it at 3200 K for 4.5 ps, cooled it to 1400 K in 9 ps and then to 100 K, and relaxed it. r²SCAN in VASP at 420 eV (PAW, Γ point, dipole correction) then relaxed it for up to 12 steps, towards 0.12 eV/Å. Atoms tagged 0 stayed where the potentials put them, and those tagged 2 moved as one body. A threshold shift is the vacuum step of a blank, which is the same stack with a layer of HfO₂, less this stack's. The learned potential is poor for open 4f shells, so it melted Y in place of Gd, and only the DFT relaxation tells the two apart. There Gd is trivalent, with its 4f electrons held in the core, so their levels are left out of the gap. Our DFT code has no PAW file of Eu, Gd or Yb with 4f in the core, so VASP calculated these cells. The undoped ones are our DFT code's.", "check_against_measurements": "This method missed its check: for six elements, differences between mean shifts were 0.32 V off, where 0.25 was allowed and predicting no change gives 0.44. That supports a large change's direction, and not its size. The other quantities are unchecked. No measured shift was compared for Ce. Measured with Gd alone, in other stacks: about −0.35 V from a cap of unknown dose, though +0.11 V without the gate's silicon overlayer (Caraveo-Frescas et al., Applied Physics Letters, 2012).", "limits": "There is no silicon channel, gate metal or fixed charge, and the layer was put at the interface by hand. The potentials have no explicit long-range electrostatics. PET-MAD's energies favour large dipoles more than r²SCAN's do, so it probably exaggerates differences between layers. The slab's free faces can set its gap. The melt's height is fixed by an assumed volume for each oxide, which the added thickness mostly repeats.", "note": "This is one small glass. Its step scatters from glass to glass by 0.6 to 1.2 V, depending on the layer, so only the mean of many is a prediction. A state's shares are of its weight inside VASP's PAW spheres, and another division would give other shares.", "zero_of_the_shifts": "The blank only adds HfO₂ to HfO₂, which should shift nothing, yet its vacuum step lies 0.26 ± 0.05 V from that of the stack with no layer, for an unknown cause. So the zero of these shifts is unsure by about that much, and those from the blank were mostly more negative than the measured ones.", "threshold_shift_of_all_cells_V": {"mean": -0.372, "standard_error": 0.061, "cells": 125, "mean_from_the_stack_with_no_layer": -0.116}, "r2SCAN": {"vacuum_step_hafnia_less_silica_eV": -0.463, "slab_gap_eV": 1.362, "highest_filled_state_shares": {"O": 0.92, "Si": 0.0, "Hf": 0.07, "Ce": 0.0, "Gd": 0.0}, "lowest_empty_state_shares": {"O": 0.02, "Si": 0.0, "Hf": 0.0, "Ce": 0.98, "Gd": 0.0}, "threshold_shift_V": -0.544, "largest_force_left_eV_per_angstrom": 0.664, "dopants": {"Ce": {"effective_coordination_number": 5.44, "oxygen_bond_angstrom": 2.255, "share_of_its_oxygens_on_Si": 0.23, "share_of_its_oxygens_on_Hf": 0.73}, "Gd": {"effective_coordination_number": 5.19, "oxygen_bond_angstrom": 2.287, "share_of_its_oxygens_on_Si": 0.4, "share_of_its_oxygens_on_Hf": 0.55}}, "Si_O_Si_bridges": 42, "oxygens_on_one_Si": 11, "O_O_bonds": 0}, "structure_from_the_learned_potentials": {"cell_angstrom": [10.5, 10.5, 29.0], "elements": "O Si O Si O O O O O O Si O Si O O O O Si O Si O O O Si O O Si O O O O Si Si Si O O Si O Si O O O O O O O Si Si Si O Si O Si Si O Si O O O O Si O Si Si O O O O O O Si O O Hf O O Hf Hf Hf Hf O Hf O O Hf O Hf Hf Hf Hf O Hf O O O Hf O O Hf Hf O O O O O O O O O O O Hf Hf O O O O O Hf O Hf Hf O Hf Hf O O O Hf O O O O O O O Hf O O O O O O O O O O O Ce O Ce Gd O Ce O O O O Gd O O O O Ce Gd Gd", "tags": "0111001110100100101001000110011000001110001100011101000001111011111110112112122221121222211112211221122221221212112122212112111222211211111212111111111111111111111111", "positions_angstrom": [[3.092, 1.121, 7.383], [9.495, 8.502, 11.307], [5.277, 6.384, 9.538], [7.872, 0.688, 11.369], [2.183, 6.984, 5.592], [3.866, 6.94, 7.633], [1.691, 1.924, 9.655], [9.841, 8.229, 9.736], [2.663, 10.481, 11.292], [9.058, 6.115, 8.301], [2.778, 9.292, 10.175], [5.565, 9.463, 7.225], [1.804, 0.98, 8.349], [0.437, 5.949, 10.318], [3.583, 2.873, 5.569], [0.832, 9.074, 6.231], [0.508, 0.175, 14.312], [8.568, 6.41, 6.791], [1.995, 9.938, 8.91], [7.041, 9.083, 7.787], [3.903, 4.361, 7.866], [8.948, 7.129, 11.939], [1.005, 6.893, 7.904], [4.42, 4.039, 6.352], [9.868, 6.897, 5.902], [4.317, 8.936, 9.846], [0.308, 9.082, 13.821], [9.535, 0.22, 5.223], [8.294, 2.97, 7.852], [2.133, 10.149, 18.251], [8.271, 1.104, 9.766], [8.001, 0.454, 5.755], [0.483, 0.132, 5.957], [3.167, 1.306, 5.778], [6.786, 10.088, 5.017], [8.024, 4.979, 6.168], [1.941, 6.305, 10.942], [5.9, 7.891, 11.67], [8.089, 3.408, 12.177], [7.524, 7.674, 7.033], [7.779, 2.079, 5.577], [0.487, 0.898, 7.404], [6.839, 8.672, 9.332], [7.888, 6.458, 18.084], [7.997, 10.326, 7.284], [5.934, 3.531, 6.559], [3.774, 6.914, 5.988], [8.136, 2.609, 9.367], [2.268, 1.582, 11.185], [2.123, 7.902, 10.642], [7.532, 3.424, 6.5], [2.18, 5.96, 12.465], [3.947, 5.738, 8.739], [5.308, 9.598, 5.628], [4.627, 8.132, 5.277], [0.841, 7.464, 6.38], [4.285, 0.281, 5.211], [8.415, 9.697, 11.537], [1.677, 8.42, 14.374], [0.246, 8.992, 12.207], [0.971, 1.725, 13.866], [4.343, 5.45, 5.524], [10.342, 6.795, 9.079], [5.561, 7.922, 10.092], [7.802, 3.65, 10.485], [10.257, 6.186, 14.221], [3.559, 2.418, 11.56], [2.878, 5.497, 9.889], [8.662, 1.878, 12.199], [1.712, 0.873, 5.146], [9.054, 6.059, 13.149], [9.131, 4.564, 12.507], [3.707, 3.088, 21.976], [5.348, 7.786, 17.055], [7.993, 10.172, 18.009], [8.907, 8.334, 23.93], [6.207, 4.944, 14.719], [10.204, 3.083, 23.559], [2.293, 8.336, 22.458], [4.956, 3.084, 23.56], [6.428, 10.084, 22.168], [9.325, 3.007, 16.223], [4.878, 1.342, 19.313], [8.956, 6.583, 21.973], [8.673, 10.034, 19.885], [8.907, 1.336, 23.93], [10.204, 6.583, 23.558], [10.205, 10.082, 23.559], [7.541, 1.334, 22.455], [3.909, 3.184, 19.902], [2.47, 8.545, 20.299], [6.773, 4.634, 18.059], [1.049, 1.84, 12.248], [8.956, 10.082, 21.973], [3.658, 8.336, 23.934], [8.91, 6.755, 19.846], [10.436, 8.311, 17.025], [3.658, 4.84, 23.934], [2.292, 4.837, 22.459], [1.581, 4.961, 18.246], [4.958, 9.132, 18.505], [0.848, 4.834, 23.981], [3.658, 1.337, 23.933], [8.908, 4.835, 23.931], [1.179, 6.586, 22.17], [2.507, 4.82, 16.143], [8.958, 3.084, 21.972], [6.101, 8.333, 23.978], [7.679, 1.346, 20.343], [6.429, 3.083, 22.17], [10.453, 2.743, 14.563], [4.955, 10.083, 23.56], [1.175, 1.52, 18.685], [7.632, 8.307, 20.356], [6.1, 1.333, 23.981], [5.401, 4.369, 19.435], [1.178, 3.084, 22.171], [1.179, 10.086, 22.17], [7.542, 4.834, 22.455], [8.097, 3.012, 18.116], [2.291, 1.335, 22.459], [1.268, 8.144, 18.674], [10.14, 1.006, 19.806], [7.541, 8.334, 22.455], [3.668, 10.104, 19.73], [5.677, 3.154, 17.029], [3.991, 8.138, 15.718], [3.707, 10.085, 21.975], [4.955, 6.583, 23.559], [6.428, 6.583, 22.168], [3.707, 6.586, 21.974], [8.107, 4.799, 20.18], [10.392, 4.774, 16.842], [0.85, 8.334, 23.982], [0.29, 3.377, 19.102], [4.428, 0.915, 16.358], [9.037, 2.894, 19.904], [2.504, 4.63, 20.16], [0.06, 1.44, 16.987], [0.85, 1.333, 23.983], [4.957, 6.383, 14.042], [6.1, 4.832, 23.981], [6.738, 8.501, 15.885], [2.512, 1.36, 20.323], [2.51, 1.709, 14.453], [4.702, 3.619, 14.414], [7.893, 4.511, 15.91], [2.68, 2.982, 18.169], [6.3, 1.13, 17.576], [6.336, 0.858, 11.623], [9.341, 6.578, 16.2], [9.284, 10.2, 16.226], [7.648, 6.301, 13.978], [5.962, 8.34, 13.726], [6.756, 3.567, 13.042], [4.738, 10.131, 13.765], [5.645, 5.779, 16.685], [10.079, 8.583, 19.763], [4.977, 1.84, 12.97], [7.992, 1.464, 15.893], [0.206, 6.268, 19.076], [9.395, 8.742, 14.53], [2.476, 6.752, 17.966], [3.6, 3.009, 16.105], [2.689, 6.405, 14.503], [3.097, 10.066, 15.198]]}, "structure_after_r2SCAN": {"cell_angstrom": [10.5, 10.5, 29.0], "elements": "O Si O Si O O O O O O Si O Si O O O O Si O Si O O O Si O O Si O O O O Si Si Si O O Si O Si O O O O O O O Si Si Si O Si O Si Si O Si O O O O Si O Si Si O O O O O O Si O O Hf O O Hf Hf Hf Hf O Hf O O Hf O Hf Hf Hf Hf O Hf O O O Hf O O Hf Hf O O O O O O O O O O O Hf Hf O O O O O Hf O Hf Hf O Hf Hf O O O Hf O O O O O O O Hf O O O O O O O O O O O Ce O Ce Gd O Ce O O O O Gd O O O O Ce Gd Gd", "tags": "0111001110100100101001000110011000001110001100011101000001111011111110112112122221121222211112211221122221221212112122212112111222211211111212111111111111111111111111", "positions_angstrom": [[3.092, 1.121, 7.383], [9.499, 8.473, 11.228], [5.293, 6.374, 9.501], [7.739, 0.624, 11.359], [2.183, 6.984, 5.592], [3.866, 6.94, 7.633], [1.719, 1.905, 9.66], [9.877, 8.224, 9.668], [2.6, 10.415, 11.26], [9.058, 6.115, 8.301], [2.771, 9.262, 10.124], [5.565, 9.463, 7.225], [1.804, 0.98, 8.349], [0.428, 5.913, 10.301], [3.583, 2.873, 5.569], [0.832, 9.074, 6.231], [0.038, 0.148, 14.131], [8.568, 6.41, 6.791], [2.001, 9.922, 8.86], [7.041, 9.083, 7.787], [3.903, 4.361, 7.866], [8.783, 7.142, 11.784], [1.005, 6.893, 7.904], [4.42, 4.039, 6.352], [9.868, 6.897, 5.902], [4.319, 8.931, 9.794], [0.166, 9.025, 13.777], [9.535, 0.22, 5.223], [8.294, 2.97, 7.852], [1.851, 10.232, 17.912], [7.74, 1.08, 9.707], [8.001, 0.454, 5.755], [0.483, 0.132, 5.957], [3.167, 1.306, 5.778], [6.786, 10.088, 5.017], [8.024, 4.979, 6.168], [1.924, 6.284, 10.929], [5.884, 7.875, 11.624], [7.862, 3.41, 12.089], [7.524, 7.674, 7.033], [7.779, 2.079, 5.577], [0.487, 0.898, 7.404], [6.848, 8.667, 9.324], [7.355, 6.717, 17.938], [7.997, 10.326, 7.284], [5.934, 3.531, 6.559], [3.774, 6.914, 5.988], [7.867, 2.596, 9.325], [2.228, 1.518, 11.202], [2.137, 7.856, 10.551], [7.532, 3.424, 6.5], [2.112, 6.011, 12.469], [3.947, 5.738, 8.739], [5.308, 9.598, 5.628], [4.627, 8.132, 5.277], [0.841, 7.464, 6.38], [4.285, 0.281, 5.211], [8.575, 9.778, 11.397], [1.499, 8.473, 14.52], [0.272, 8.782, 12.179], [0.702, 1.64, 13.807], [4.343, 5.45, 5.524], [10.348, 6.772, 9.067], [5.56, 7.914, 10.06], [7.468, 3.642, 10.419], [10.032, 6.132, 14.072], [3.529, 2.31, 11.642], [2.898, 5.469, 9.905], [8.526, 1.918, 12.014], [1.712, 0.873, 5.146], [8.824, 6.067, 12.988], [8.899, 4.587, 12.323], [3.267, 3.167, 21.722], [5.6, 7.925, 17.062], [7.537, 10.244, 17.827], [8.467, 8.414, 23.677], [5.93, 4.929, 14.633], [9.764, 3.162, 23.305], [1.853, 8.415, 22.204], [4.516, 3.163, 23.307], [5.988, 10.163, 21.915], [9.02, 3.042, 16.026], [4.421, 1.419, 19.068], [8.516, 6.662, 21.719], [8.292, 10.111, 19.666], [8.467, 1.416, 23.677], [9.764, 6.662, 23.305], [9.765, 10.162, 23.306], [7.101, 1.413, 22.201], [3.45, 3.219, 19.681], [2.047, 8.64, 20.022], [6.455, 4.753, 17.856], [0.964, 1.773, 12.207], [8.516, 10.162, 21.72], [3.218, 8.416, 23.68], [8.509, 6.861, 19.646], [9.936, 8.462, 16.913], [3.218, 4.92, 23.681], [1.852, 4.916, 22.205], [1.171, 5.022, 18.001], [4.637, 9.221, 18.299], [0.408, 4.913, 23.727], [3.218, 1.416, 23.68], [8.468, 4.915, 23.678], [0.739, 6.665, 21.916], [2.202, 4.833, 16.057], [8.518, 3.163, 21.719], [5.661, 8.412, 23.725], [7.266, 1.431, 20.071], [5.989, 3.162, 21.916], [10.165, 2.718, 14.406], [4.515, 10.162, 23.306], [0.764, 1.576, 18.453], [7.214, 8.408, 20.123], [5.66, 1.413, 23.728], [5.007, 4.266, 19.102], [0.738, 3.163, 21.918], [0.739, 10.165, 21.917], [7.102, 4.913, 22.202], [7.75, 3.088, 17.914], [1.851, 1.414, 22.206], [0.812, 8.22, 18.451], [9.737, 1.081, 19.594], [7.101, 8.414, 22.202], [3.302, 10.161, 19.491], [5.455, 3.405, 16.618], [4.173, 8.154, 15.685], [3.267, 10.164, 21.722], [4.515, 6.662, 23.305], [5.988, 6.663, 21.915], [3.267, 6.666, 21.721], [7.7, 4.888, 19.886], [10.072, 4.778, 16.642], [0.41, 8.413, 23.729], [-0.095, 3.424, 18.876], [4.405, 1.071, 16.099], [8.668, 2.959, 19.692], [2.108, 4.724, 19.89], [-0.392, 1.451, 16.82], [0.41, 1.412, 23.729], [4.788, 6.401, 13.882], [5.66, 4.912, 23.727], [6.875, 8.6, 15.727], [2.082, 1.398, 20.083], [2.162, 1.542, 14.564], [4.317, 3.762, 14.229], [7.65, 4.632, 15.825], [2.256, 2.997, 17.952], [6.06, 1.389, 17.499], [6.29, 0.51, 11.987], [9.051, 6.64, 15.947], [8.758, 10.178, 15.915], [7.435, 6.268, 13.848], [5.711, 8.369, 13.672], [6.607, 3.486, 13.083], [4.388, 10.023, 13.786], [5.431, 5.956, 16.492], [9.668, 8.648, 19.603], [4.856, 1.699, 13.159], [7.588, 1.597, 15.677], [-0.236, 6.345, 18.835], [9.217, 8.576, 14.354], [1.877, 6.872, 17.532], [3.298, 3.053, 15.941], [2.601, 6.432, 14.538], [2.957, 9.957, 15.57]]}, "run_times": ["melt and quench of 2 cells with the learned potential PET-MAD, 64 runs (166 atoms): 2,301 to 6,951 s each on 4 vCPUs (AMD EPYC, Intel Xeon).", "r²SCAN relaxation in VASP, 128 runs (166 atoms): 1,410 to 22,341 s each on 16 vCPUs (AMD EPYC, Intel Xeon).", "HSE06 single point in VASP, 4 runs (166 atoms): 1,555 to 2,785 s each on 16 vCPUs (AMD EPYC, Intel Xeon)."]}